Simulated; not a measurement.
{"formula": "W5B21", "space_group": "P6_3/m", "property": "the elastic constants, and the bulk, shear and Young's moduli", "method": {"name": "small strains, starting from the crystal as relaxed in rVV10", "program": "VASP 6.6.1", "run_in": "rVV10", "as_run": ["VASP strained the relaxed crystal, in rVV10."], "by_quantity": ["elastic constant C₁₁, elastic constant C₁₂, elastic constant C₁₃, elastic constant C₃₃, elastic constant C₄₄, elastic constant C₆₆: rVV10; in the model cell's axes, which needn't be the real crystal's"], "in_general": "The cell is strained slightly along each independent direction, its atoms are relaxed, and the elastic constants are read from the stresses, in the ground state's own method and magnetic order. The moduli are Hill's means for a dense polycrystal at 0 K. They say how a perfect crystal gives at first, and nothing of when it yields or breaks. Our DFT code, VASP or ABINIT gives the forces and stresses, and our own scripts fit the constants to them. Outside our DFT code they also relax the atoms, and they correct VASP's stress for its cutoff.", "caveats": ["The compound usually called WB₄ is really about WB₄.₂, with triangles of B in place of a third of the W on one site, at random. This is an ordered model of it. Stoichiometric WB₄, made under high pressure, is calculated apart."]}, "notes": ["VASP strained the relaxed crystal, in rVV10."], "values": {"bulk_modulus_in_GPa": 279, "shear_modulus_in_GPa": 240, "Young's_modulus_in_GPa": 560}, "structure": {"cell": {"a": 9.009, "c": 6.407}, "sites": [["W", "2a", 0, 0, 0.25], ["W", "2c", "1/3", "2/3", 0.25], ["W", "6h", -0.001, 0.3353, 0.25], ["B", "6h", 0.5479, 0.3368, 0.25], ["B", "12i", 0.111, 0.2228, 0.0016], ["B", "12i", 0.1109, 0.5539, -0.0063], ["B", "12i", 0.2198, 0.4439, -0.0053]], "relaxed_in": "rVV10", "starting_structure": "a guess, made by ordering the partly filled sites of the structure that Lech et al. measured in 2015"}, "notes_on_the_results": {"notes": ["Elastic constants in GPa (atoms relaxed under strains of about 2%, x along a and y in the plane of a and b): C₁₁ = 604, C₁₂ = 105, C₁₃ = 142, C₃₃ = 521, C₄₄ = 255.", "A polycrystal, by Hill's mean: bulk modulus 279 GPa, shear modulus 240 GPa, Young's modulus 560 GPa, Poisson's ratio 0.17."]}, "run_times": {"this_calculation": ["The learned potential PET-OMat, finite-difference Hessian to precondition DFT's relaxation, 4 runs (52 atoms): 15 to 31 s each on 4 vCPUs (AMD EPYC), summing to 91 s.", "VASP, rVV10 relaxation in a fixed cell for the elastic constants, 4 runs (52 atoms, 324 k-points): from 24 min (4 steps) to 3.8 h (10 steps) on 32 vCPUs, summing to 6.6 h.", "Together these used 211 vCPU-hours."]}}